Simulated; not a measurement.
{"formula": "K2Sc2UTe6", "space_group": "C2/m", "property": "magnetic ordering temperature, exchange couplings and magnons", "method": {"name": "r²SCAN+rVV10 fit to collinear orders' energies, with a classical Monte Carlo", "program": "The DFT code and UppASD 6.0.2", "known_error": "Our tests had too few crystals with such spins to give its error."}, "notes": ["These values belong to the calculated collinear order, which may well not be the real one, and another order would have others.", "The couplings are from the energies of collinear orders, with the relaxed crystal held. 10 runs were made, in cells of up to 22 atoms. The k-meshes have 24 to 32 points.", "The Curie–Weiss temperature is much rougher than an ordering temperature, and can have the wrong sign where couplings compete.", "With the same couplings, quantum spins S would have mean-field and Curie–Weiss temperatures (S + 1)/S times as large as these classical ones.", "The remaining notes are on the crystal's structure and ground state.", "A partly filled 5f shell has several states in r²SCAN, and a calculation can end in one that is up to 0.1 eV per atom above the lowest, with another gap and another ranking of the magnetic orders.", "The ground state's moments on uranium are the spins alone, without the orbital moments that spin–orbit coupling brings. The real moments on uranium, and their order, may be quite different, or they may vanish.", "Spin–orbit coupling, which is left out, splits the 5f bands of uranium, and may change the band gap markedly.", "With moments on an open 5f shell, the gap in r²SCAN+rVV10 was typically one to two thirds of HSE06's in our tests, both without spin–orbit coupling, which may narrow them.", "r²SCAN+rVV10 can choose the wrong magnetic order, or give one to a crystal that really has none."], "caution": "Some of these results are doubtful; see the notes after them.", "structure": {"cell": {"a": 7.424, "b": 12.812, "c": 8.564, "beta": 106.11}, "sites": [["K", "4g", 0, 0.1628, 0], ["Sc", "4h", 0, 0.3327, 0.5], ["U", "2c", 0, 0, 0.5], ["Te", "4i", 0.2823, 0, 0.2965], ["Te", "8j", 0.2404, 0.1707, 0.7043]], "relaxed_in": "r²SCAN+rVV10", "starting_structure": "a calculated one from the Alexandria database"}, "values": {"neel_temperature_K": null}, "ground_state": {"method": "r²SCAN+rVV10", "program": "dft", "energy_above_hull_meV_per_atom": 27, "magnetic_order": "antiferromagnetic"}, "notes_on_the_results": {"notes": ["Because of the f moments of U, none of the figures below is given as a value.", "They are fitted to E = −Σ J e·e over pairs of unit vectors, so a positive J favours parallel spins. There are 3 couplings, out to 8.6 Å, which take in those of longer bonds. Of the couplings, 1 is too small to tell from none, and taken as none. The fit misses the energies by 0.04 meV per spin, where those energies span 5.5 meV per spin. The spins are U 2.0 μB, by the orders' net moments. Spin–orbit coupling is left out, and the functional describes the f moments of U badly, so what follows may be far from the truth.", "The chief couplings in meV, each with the first atom's number of such neighbours and how their spins lie: U–U −1.25 (4 at 7.40 Å, half opposed), −1.47 (2 at 7.42 Å, opposed).", "All of one atom's couplings add up to: U +2.93 meV. In such a sum each counts as positive where it favours this order. In the model, parallel spins lie 5.4 meV per spin above this order, with the structure held.", "Cooled in UppASD, the model ends in a spiral or canted state, 0.53 meV per spin below this order. That gain is 26.6% of the cooled state's energy. In that state the U–U pairs at 7.40 Å that are parallel in this order have a mean cosine of −0.50, and the U–U pairs at 7.40 Å that are opposed in this order have a mean cosine of −0.41.", "In a classical Monte Carlo (UppASD) the cooled state orders at 4.4 K, against 15 K in mean field. That state isn't the collinear order that was calculated. In one direction its order has next to no stiffness, since its layers or chains are hardly coupled or since couplings cancel, and a lone layer or chain of such spins never quite orders. So the Monte Carlo's figure is only an estimate: the temperature at which the order spreads across the finite sample that was simulated, or across one of its layers. Whether and where the real crystal orders would depend on its anisotropy and on quantum fluctuations, which are left out. The Curie–Weiss temperature is −31 K for these classical spins."]}, "run_times": {"this_property": ["r²SCAN+rVV10 single point, 10 runs (22 atoms, spin-polarised): from 16 s to 86 s (both of those: 24 k-points) on 16 vCPUs, summing to 7.5 min.", "UppASD, classical Heisenberg Monte Carlo temperature scan with the model's ground state (2 spins and 6 couplings per cell, supercells of some thousands of spins): 89 s on 16 vCPUs (AMD EPYC).", "Together these used 2.4 vCPU-hours."]}}